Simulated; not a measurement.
{"formula": "Hf3FeAl3Si2", "space_group": "P-62m", "property": "relaxed structure and formation energy", "method": {"name": "r²SCAN", "program": "dft", "known_error": "On magnetic metals in our tests, it missed measured formation enthalpies by 0.08 eV per atom and volumes by 2% on average. Its competing phases and elements may have used any of our builds. Put on one zero, their energies agreed within 0.13 meV per atom in nine of ten, but about one magnetic run in fifty ended in another state."}, "notes": ["A learned potential took the relaxation's first steps, and DFT finished it. No distortion of lower symmetry was looked for, except any that an order of spins or orbitals brings, so the crystal may be unstable against one.", "The values with spin–orbit coupling rest on a further run, with no atom moved and the spins started along c. All the others leave it out.", "The hull is built from a list of measured and predicted phases of these elements, in the same method. Most of those were relaxed by a learned potential and then loosely by DFT, which in a few left the potential's cell as it was.", "In our tests the cohesive energies of 22 transition metals missed by 0.4 eV per atom on average, and a compound carries its elements' errors in proportion.", "The states at the Fermi level are averaged over about 0.1 eV.", "Our list of phases has no other structure of this formula, so none was compared.", "r²SCAN puts the magnetic metals Cr, Fe and Co too low in energy beside many of their compounds, so one that has been made can seem unstable, most of all where that element is among its competing phases. In our tests, the formation energies of CoSb, Co₂P, Zr₂Co, HfCo₂, FeGe, FeSi and Cr₃Si lay about 0.1 to 0.2 eV per atom above measured ones, but those of Pt's alloys with Cr or Fe (CrPt₃, FePt, FePt₃ and Fe₃Pt) lay about as far below.", "A non-collinear magnetic order, of which none was calculated, may be lower.", "r²SCAN can give a metal moments that are too large, or that the real one lacks, and can choose the wrong order."], "structure": {"cell": {"a": 6.542, "c": 3.896}, "sites": [["Hf", "3f", 0.4014, 0, 0], ["Fe", "1a", 0, 0, 0], ["Al", "3g", 0.7635, 0, 0.5], ["Si", "2d", "1/3", "2/3", 0.5]], "relaxed_in": "r²SCAN", "before_relaxation": {"source": "a calculated one from the Alexandria database", "space_group": "P-62m", "cell": {"a": 6.576, "c": 3.906}, "sites": [["Hf", "3f", 0.3991, 0, 0], ["Fe", "1a", 0, 0, 0], ["Al", "3g", 0.7639, 0, 0.5], ["Si", "2d", "1/3", "2/3", 0.5]]}}, "values": {"formation_energy_eV_per_atom": -0.561, "energy_above_hull_meV_per_atom": 60, "cohesive_energy_eV_per_atom": 5.43, "band_gap_eV": 0.0, "states_at_fermi_level_per_eV_per_atom": 0.55, "unenhanced_sommerfeld_coefficient_mJ_per_K2_per_mol_of_atoms": 1.29, "density_g_per_cm3": 8.38, "volume_Å3_per_atom": 16.04, "magnetic_order": "antiferromagnetic", "kind_of_order_is_decided_in_this_method": true, "net_moment_μB_per_formula_unit": 0.0, "formation_energy_with_spin_orbit_eV_per_atom": -0.565, "band_gap_with_spin_orbit_eV": 0.0, "states_at_fermi_level_with_spin_orbit_per_eV_per_atom": 0.52, "dimensions_of_bonding": 3, "is_polar": false, "nearest_neighbours_Å": {"Fe–Al": 2.49, "Al–Si": 2.56, "Hf–Fe": 2.63}, "neighbours": {"Hf": "1 Fe at 2.63 Å, 4 Si at 2.79 Å, 6 Al (4 at 3.00 and 2 at 3.07 Å) and 4 Hf at 3.46 Å", "Fe": "6 Al at 2.49 Å and 3 Hf at 2.63 Å", "Al": "2 Fe at 2.49 Å, 2 Si at 2.56 Å, 2 Al at 2.68 Å and 6 Hf (4 at 3.00 and 2 at 3.07 Å)", "Si": "3 Al at 2.56 Å and 6 Hf at 2.79 Å"}, "shortest_distances_of_other_pairs_Å": {"Si–Si": 3.78, "Fe–Fe": 3.9}, "lowest_mixture_of_other_formulas": [{"formula": "HfSi", "space_group": "Pnma", "share_of_atoms": 0.37, "formation_energy_eV_per_atom": -0.857, "structure_is_from": "the Materials Project"}, {"formula": "HfAl2", "space_group": "P6_3/mmc", "share_of_atoms": 0.278, "formation_energy_eV_per_atom": -0.512, "structure_is_from": "the Materials Project"}, {"formula": "HfFe4Al8", "space_group": "I4/mmm", "share_of_atoms": 0.241, "formation_energy_eV_per_atom": -0.354, "structure_is_from": "the Materials Project"}, {"formula": "HfFeSi", "space_group": "Pnma", "share_of_atoms": 0.111, "formation_energy_eV_per_atom": -0.685, "structure_is_from": "our own calculations"}], "energy_above_that_mixture_meV_per_atom": 60}, "notes_on_the_results": {"notes": ["The formation energy is relative to hcp Hf, ferromagnetic bcc Fe, fcc Al and diamond Si."]}, "run_times": {"relaxation_and_ground_state": ["The learned potential PET-OMat, first guess at the structure, which DFT may not use (9 atoms): 8 s on 4 vCPUs (AMD EPYC).", "r²SCAN single point, 7 runs (9 atoms): from 13 s (360 k-points, light settings) to 58 s (832 k-points, spin-polarised) on 4 vCPUs (AMD EPYC), summing to 3.5 min.", "r²SCAN single point, 12 runs (spin-polarised): from 15 s (18 atoms, 180 k-points, light settings) to 78 s (36 atoms, 256 k-points) on 16 vCPUs (AMD EPYC), summing to 7.3 min.", "r²SCAN relaxation, 5 runs (spin-polarised): from 19 s (9 atoms, 360 k-points, 5 steps) to 49 s (36 atoms, 108 k-points, 5 steps) on 16 vCPUs (AMD EPYC), summing to 2.7 min.", "r²SCAN single point with band energies (36 atoms, 256 k-points, bands at 60 k-points, spin-polarised): 2.5 min on 16 vCPUs (AMD EPYC).", "r²SCAN single point with density of states (36 atoms, 50 k-points, 400-point k-mesh for the density of states, spin-polarised): 72 s on 16 vCPUs (AMD EPYC).", "r²SCAN+SOC single point with density of states (36 atoms, 50 k-points, 400-point k-mesh for the density of states): 4.0 min on 16 vCPUs (AMD EPYC).", "Together these used 5.0 vCPU-hours."]}}